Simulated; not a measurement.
{"series": "The inclusion of four hexagonally stacked layers on (1 1 1) in fcc crystals", "what_changes": "the crystal", "about": "These values are gathered from the members' own records, and the series may have further members that aren't given here. A pair of members is compared in the methods that have both. The methods disagree on it if two put it in opposite orders, each by more than any stated margin, and it's otherwise too close to tell if one is within that margin. Signs are counted likewise. A percentage is null where the mean size is within the margin. Agreement between methods doesn't show that they're right.", "quantities": [{"quantity": "the fault's energy, in mJ/m²", "methods_and_checks": [{"for": ["Al", "Cu", "Ru", "Rh", "Pd", "Ag", "Ir", "Pt", "Au", "Pb"], "about": "r²SCAN relaxed a member in the DFT code, with plane waves and PAW, and any other functional is a single point on that structure, scaled to its own volume but for HSE06 and TASK. Against measured intrinsic faults in eight fcc metals, three of them from compilations, the median error was 7% (11 mJ/m²) in r²SCAN, 9% in PBEsol and 21% in RPBE. Other stackings weren't checked, nor any hcp metal but Co."}, {"for": ["Co", "Ni"], "about": "Against measured intrinsic faults in eight fcc metals, three of them from compilations, the median error was 7% (11 mJ/m²) in r²SCAN, 9% in PBEsol and 21% in RPBE. Other stackings weren't checked, nor any hcp metal but Co."}], "members": [{"member": "Al", "r2SCAN": 352.0, "PBEsol": 284.0, "RPBE": 267.0, "LDA": 298.0}, {"member": "Co"}, {"member": "Ni"}, {"member": "Cu", "r2SCAN": 106.0, "PBEsol": 99.2, "RPBE": 82.6, "LDA": 106.0}, {"member": "Ru", "r2SCAN": -1169.0, "PBEsol": -1127.0, "RPBE": -1025.0, "LDA": -1160.0}, {"member": "Rh", "r2SCAN": 519.0, "PBEsol": 464.0, "RPBE": 401.0, "LDA": 488.0}, {"member": "Pd", "r2SCAN": 338.0, "PBEsol": 355.0, "RPBE": 272.0, "LDA": 387.0}, {"member": "Ag", "r2SCAN": 37.4, "PBEsol": 51.2, "RPBE": 25.5, "LDA": 59.6}, {"member": "Ir", "r2SCAN": 937.0, "PBEsol": 828.0, "RPBE": 761.0, "LDA": 852.0}, {"member": "Pt", "r2SCAN": 707.0, "PBEsol": 684.0, "RPBE": 590.0, "LDA": 713.0}, {"member": "Au", "r2SCAN": 64.0, "PBEsol": 70.2, "RPBE": 51.5, "LDA": 72.8}, {"member": "Pb", "r2SCAN": 112.0, "PBEsol": 95.6, "RPBE": 99.4, "LDA": 95.5}]}]}